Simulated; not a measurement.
{"formula": "C20H14SSe", "space_group": "P-1", "property": "band gap", "method": {"name": "HSE06, without phonons or spin–orbit coupling, but for the values that name the coupling", "program": "dft", "known_error": "In our tests on crystals of molecules or rare-gas atoms, HSE06's gap was 2 to 4.6 eV narrower than our G₀W₀'s and 3.8 narrower than one measured band gap, though 0.3 above one edge of absorption."}, "notes": ["HSE06's band edges were sought on its k-mesh, at points where the ground state's bands lie at or near their edges, and where its own levels pointed to a narrower gap. So a place that symmetry doesn't fix is usually taken from those bands, and is only rough.", "Coordinates of k are in the reciprocal axes of the conventional cell."], "values": {"band_gap_eV": 4.51, "gap_type": "indirect, but nearly direct", "valence_top_at": "zone-boundary point k = (0, 0.5, 0)", "conduction_bottom_at": "zone-boundary point k = (0, 0, 0.5)", "least_direct_gap_eV": 4.53, "least_direct_gap_at": "near k = (0, 0.4, 0.18)", "band_gap_with_spin_orbit_eV": 4.51}, "structure": {"cell": {"a": 8.069, "b": 8.05, "c": 12.824, "alpha": 82.1, "beta": 73.32, "gamma": 67.46}, "sites": [["C", "2i", 0.0183, 0.38, 0.2777], ["C", "2i", 0.0219, 0.2851, 0.707], ["C", "2i", 0.0216, 0.7662, 0.9863], ["C", "2i", 0.0514, 0.3166, 0.1635], ["C", "2i", 0.0595, 0.8449, 0.2683], ["C", "2i", 0.0815, 0.5409, 0.2585], ["C", "2i", 0.0773, 0.7034, 0.881], ["C", "2i", 0.1246, 0.1307, 0.424], ["C", "2i", 0.1621, 0.1896, 0.9544], ["C", "2i", 0.1598, 0.229, 0.3284], ["C", "2i", 0.236, 0.2746, 0.1026], ["C", "2i", 0.2443, 0.8008, 0.2104], ["C", "2i", 0.2662, 0.498, 0.1975], ["C", "2i", 0.2717, -0.0045, 0.4568], ["C", "2i", 0.2921, 0.209, -0.0011], ["C", "2i", 0.3431, 0.1914, 0.2662], ["C", "2i", 0.3484, 0.6261, 0.1744], ["C", "2i", 0.3595, 0.3048, 0.1621], ["C", "2i", 0.4529, 0.9596, 0.3951], ["C", "2i", 0.4897, 0.0592, 0.2996], ["H", "2i", -0.0157, 0.158, 0.4734], ["H", "2i", 0.0214, 0.0187, 0.7048], ["H", "2i", 0.1212, 0.7816, 1.022], ["H", "2i", 0.1653, 0.2502, 0.6609], ["H", "2i", 0.2038, 0.1418, 0.8727], ["H", "2i", 0.2211, 0.6709, 0.8351], ["H", "2i", 0.2488, 0.6377, 0.4288], ["H", "2i", 0.246, 0.9183, 0.532], ["H", "2i", 0.3063, 0.9028, 0.1937], ["H", "2i", 0.4362, 0.1722, 0.9532], ["H", "2i", 0.3688, 0.9654, 0.7483], ["H", "2i", 0.4926, 0.5899, 0.1284], ["H", "2i", 0.4356, 0.1445, 0.5767], ["H", "2i", 0.5024, 0.273, 0.1131], ["Se", "2i", 0.2465, 0.5688, 0.6448], ["S", "2i", 0.2668, 0.4802, 0.4857]], "relaxed_in": "r²SCAN+rVV10", "starting_structure": "a measured one from the Crystallography Open Database"}, "ground_state": {"method": "r²SCAN+rVV10", "program": "dft", "energy_above_hull_meV_per_atom": 175, "band_gap_eV": 3.71, "magnetic_order": "none"}, "notes_on_the_results": {"notes": ["Spin–orbit coupling doesn't change the gap in r²SCAN on this structure, and so is taken not to change HSE06's.", "The remaining notes are on the crystal's structure and ground state.", "Its volume ends 6% smaller than in the measured structure from which it began. The calculation leaves out thermal and zero-point expansion."]}, "run_times": {"this_property": ["HSE06 single point with band energies (72 atoms, 12 k-points, bands at 11 k-points): 51 s on 32 vCPUs (Intel Xeon).", "r²SCAN single point, 2 runs (72 atoms): 18 s (18 k-points) and 31 s (60 k-points) on 16 vCPUs (Intel Xeon).", "r²SCAN single point with band energies, 2 runs (72 atoms, 18 k-points): 60 s (bands at 95 k-points) and 72 s (bands at 92 k-points) on 16 vCPUs (Intel Xeon).", "r²SCAN+SOC single point with band energies (72 atoms, 18 k-points, with a search for the band edges over many further k-points): 68 s on 16 vCPUs (Intel Xeon).", "Together these used 94 vCPU-minutes.", "Of these, the runs added for a study of the band edges with spin–orbit coupling (methods run: r²SCAN, r²SCAN+SOC) used 66 vCPU-minutes.", "A calculation may also rest on runs that weren't added for it."]}}